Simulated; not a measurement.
{"formula": "Ti2NbV", "space_group": "F-43m", "property": "magnetic ground state among collinear orders", "method": {"name": "r²SCAN", "program": "dft", "known_error": "On metals of V to Ni other than oxides and halides in our tests, it told rightly whether a magnet has a net moment or is an antiferromagnet in 82 of 96, made strong magnets' net moments 14% too large on average, and gave moments to 13 of 22 that have no magnetic order. Its competing phases and elements may have used any of our builds. Put on one zero, their energies agreed within 0.13 meV per atom in nine of ten, but about one magnetic run in fifty ended in another state."}, "notes": ["The moments are spins alone, and a site's is that within a sphere whose radius is about 0.4 of its atom's shortest bond.", "A label such as Ti1 counts that element's sites, in the structure's order.", "The polarisation is averaged over about 0.1 eV.", "Moments that are too large can reverse the polarisation's sign, as they do in iron.", "In our tests r²SCAN made most magnetic metals' net moments too large, a few by over half. A weak moment can be several times too large, and even a large one may not be real."], "caution": "Some of these results are doubtful; see the notes after them.", "structure": {"cell": {"a": 6.488}, "sites": [["Ti", "4a", 0, 0, 0], ["Ti", "4c", 0.25, 0.25, 0.25], ["Nb", "4b", 0.5, 0.5, 0.5], ["V", "4d", 0.75, 0.75, 0.75]], "relaxed_in": "r²SCAN", "starting_structure": "a calculated one from the Open Quantum Materials Database"}, "values": {"magnetic_order": "ferrimagnetic", "kind_of_order_is_decided_in_this_method": true, "net_moment_μB_per_formula_unit": 0.25, "magnetisation_T": 0.043, "site_moments_μB": {"Ti1": 0.45, "Ti2": 1.23, "Nb": 0.33, "V": -2.01}, "spin_polarisation_at_fermi_level_percent": 54, "list_of_orders": [{"order": "the ground state's order (spins opposed in all of the Ti2–V pairs at 3.25 Å and all at 5.62 Å)", "energy_meV_per_magnetic_atom": 0}, {"order": "spins opposed in half of the Ti2–V pairs at 3.25 Å and none at 5.62 Å (0.6 to 1.2 μB on Ti)", "energy_meV_per_magnetic_atom": 130}, {"order": "spins opposed in 2/3 of the Ti2–V pairs at 3.25 Å and none at 5.62 Å (0.9 μB on Ti)", "energy_meV_per_magnetic_atom": 140}, {"order": "spins opposed in half of the Ti2–V pairs at 3.25 Å and half at 5.62 Å (0.9 μB on Ti)", "energy_meV_per_magnetic_atom": 141}]}, "ground_state": {"method": "r²SCAN", "program": "dft", "energy_above_hull_meV_per_atom": 26}, "notes_on_the_results": {"notes": ["By their coarse meshes of k-points, the list's energies can be several meV off.", "Spins are opposed in all of the Ti2–V pairs at 3.24 Å and in none of the Ti2–Ti2 pairs at 4.59 Å.", "This is the lowest state found from ten collinear starts. The list's distances and energies, per magnetic atom, are from rougher runs with fewer k-points, on the structure relaxed from parallel spins. Some spins of a parallel start turned over by themselves, so there is no relaxed parallel state to compare with. The list leaves out further states, from +162 up. The atoms that count as magnetic here are half of the Ti and all of the V."]}}